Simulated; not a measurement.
{"material": "amorphous As₂₄Se₆₈Te₈", "nominal_atomic_percent": {"As": 24.0, "Se": 68.0, "Te": 8.0}, "how_its_cells_were_made": "A learned potential (a NEP) cooled 6 melts of about 100 atoms (starting temperature 1200 K) at 0.7 K/ps, under 0.3 GPa, and another, PET-MAD, annealed them. VASP, in r²SCAN+rVV10 without spin, then relaxed each glass's atoms and volume at 0 K. The melts were cooled under a load, which was chosen to bring six trial glasses near their measured densities. So fast a quench leaves more disorder than a real glass has, and the composition may really crystallise or unmix.", "cell": "Number 3 of 6. One cell's values scatter about the glass's.", "atoms_in_the_cell": {"As": 24, "Se": 68, "Te": 8}, "structure": {"method": "A learned potential's quench, last relaxed in r²SCAN+rVV10 by our DFT code.", "cubic_cell_side_angstrom": 14.326, "positions_angstrom": {"As": [[9.54, 1.98, 3.92], [8.64, 0.61, 1.11], [11.09, 8.19, 0.71], [8.19, 5.43, 11.08], [9.66, 5.06, 4.79], [10.29, 2.37, 8.46], [3.1, 0.35, 6.24], [10.34, 11.72, 4.99], [1.11, 11.08, 7.78], [3.23, 13.52, 2.62], [0.45, 1.22, 0.26], [2.2, 4.13, 7.24], [12.21, 9.14, 8.68], [11.84, 12.2, 9.87], [4.04, 1.61, 9.65], [6.77, 2.77, 12.99], [13.23, 2.82, 10.27], [12.52, 3.7, 1.85], [5.28, 2.24, 4.46], [8.06, 13.53, 12.39], [5.86, 4.84, 2.04], [8.62, 14.06, 6.27], [1.36, 4.87, 3.56], [4.57, 7.3, 8.91]], "Se": [[7.87, 7.8, 10.48], [14.29, 6.86, 11.77], [3.9, 10.95, 5.39], [2.68, 13.92, 9.55], [3.5, 10.44, 7.64], [9.62, 8.9, 4.45], [10.33, 5.78, 12.16], [0.95, 9.02, 6.47], [5.24, 4.63, 4.43], [3.23, 4.75, 11.03], [3.71, 2.65, 11.89], [2.25, 7.13, 3.92], [3.11, 7.48, 1.72], [6.18, 8.28, 3.32], [8.05, 4.33, 6.49], [10.41, 8.08, 7.41], [6.94, 10.06, 13.17], [4.01, 6.81, 6.69], [9.71, 4.69, 8.11], [8.52, 12.27, 7.94], [9.72, 13.44, 9.57], [14.19, 2.01, 2.47], [13.65, 13.39, 0.04], [7.39, 2.43, 10.39], [3.9, 11.29, 1.89], [13.24, 8.59, 5.31], [9.54, 7.78, 13.26], [0.27, 11.4, 11.4], [0.88, 9.78, 9.86], [12.17, 6.81, 6.44], [13.87, 6.04, 9.61], [7.46, 7.69, 1.41], [3.24, 9.37, 12.99], [1.65, 6.24, 8.45], [10.75, 0.84, 2.19], [10.77, 2.6, 10.81], [12.81, 3.83, 13.75], [11.01, 10.03, 10.55], [7.76, 7.49, 4.88], [5.28, 9.01, 11.86], [3.66, 5.33, 0.99], [2.7, 0.48, 0.6], [2.89, 1.75, 4.28], [0.67, 12.99, 3.21], [0.31, 4.46, 5.7], [3.9, 12.15, 10.51], [11.26, 3.18, 5.04], [6.17, 0.44, 10.23], [8.87, 4.09, 2.74], [10.97, 14.05, 5.73], [7.96, 11.32, 11.46], [1.43, 2.43, 8.69], [6.92, 7.61, 8.35], [9.06, 2.36, 13.85], [12.31, 11.33, 7.65], [5.56, 2.68, 1.19], [6.77, 5.21, 13.03], [13.63, 5.7, 2.61], [13.9, 0.58, 10.98], [8.06, 12.5, 4.52], [5.32, 1.72, 6.8], [12.32, 10.0, 14.09], [4.87, 13.09, 5.67], [5.11, 5.01, 9.61], [12.69, 2.41, 7.99], [0.83, 13.42, 5.5], [11.33, 11.37, 2.87], [9.39, 12.9, 14.31]], "Te": [[9.21, 9.69, 1.98], [12.01, 0.03, 12.62], [0.36, 9.47, 0.61], [5.96, 12.84, 1.74], [2.51, 11.84, 12.69], [0.72, 4.94, 13.24], [0.8, 10.3, 3.17], [5.68, 13.87, 13.47]]}}, "density": {"method": "The volume that VASP's r²SCAN+rVV10 gave after the learned potential's quench.", "known_error": "It was about 4% under the measured density in 32 chalcogenide glasses and films.", "g_per_cm3": 4.62}, "thermal_conductivity": {"method": "Calculated by the harmonic theory of Allen and Feldman, in r²SCAN+rVV10 without spin, by our plane-wave PAW DFT code. That relaxed the cell's atoms again at its volume, to 0.003 eV/Å, and found its force constants by perturbation theory, at 300 eV and Γ. They were interpolated to 4×4×4 wavevectors. The long-ranged forces of the Born charges are left out in this cell, where the filled and empty levels at that k-point, which may be a defect's, lie within 0.5 eV, and the levels there are smeared by 0.05 eV. A mode's diffusivity sums its couplings to the others by the heat flux, and we gave that sum's delta function a Gaussian's standard deviation of 0.34 meV, which is four spacings of the lower half of the modes. The modes have Bose–Einstein statistics, and the structure is frozen at every temperature. Anharmonicity, the long free paths of sound waves, any electrons' heat and a film's interfaces are left out.", "known_error": "It usually reads low, and it failed its check on changes. For about 35 chalcogenide glasses and films at room temperature, it gave a median of about 0.75 of the measured value, and 0.6 to 1.15 for eight in ten. Most bulk selenides read about 0.7, as did Ge₂Sb₂Te₅, the best-measured film, while one laboratory's films and two Te-rich glasses mostly read high. It followed the changes among bulk Ge–Ga–Se glasses, but among like tellurides it did worse than assuming none. Other temperatures are unchecked, and many such glasses soften or crystallise below 600 K.", "cautions": ["Some of these results are doubtful; see the notes after them."], "at_300_k_w_per_m_k": 0.135, "along_x_y_and_z_at_300_k_w_per_m_k": [0.125, 0.122, 0.159], "by_temperature_w_per_m_k": {"100 K": 0.125, "150 K": 0.131, "200 K": 0.134, "250 K": 0.135, "300 K": 0.135, "400 K": 0.136, "500 K": 0.136, "600 K": 0.137}, "notes_on_the_results": {"cautions": ["In this cell, some interpolated modes away from Γ are imaginary, and are left out."]}}, "run_times": ["r²SCAN+rVV10 relaxation, perturbation theory and Allen–Feldman sums in our DFT code (100 atoms): 1,221 s on 16 vCPUs (AMD EPYC)."]}